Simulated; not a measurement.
{"formula": "I", "space_group": "Cmce", "property": "relaxed structure and ground state", "method": {"name": "r²SCAN", "program": "VASP 6.6.1", "in_general": "The crystal is relaxed with density functional theory in VASP, a plane-wave PAW code, using r²SCAN, a meta-GGA functional, with spin. DFT starts from a learned potential's guess (PET-MAD or PET-OMat) where that lies near the starting structure, and from the starting structure too where the guess goes far. A few collinear magnetic orders are tried wherever a moment survives, and the relaxation keeps the starting symmetry unless such an order lowers it. All this is at 0 K, for perfectly ordered crystals, without zero-point energy, spin–orbit coupling, a Hubbard U or long-range dispersion forces. VASP gives the energies, forces and stresses, and our own optimiser moves the atoms and the cell, with the stress corrected for the finite cutoff.", "caveats": ["Spin–orbit coupling, which is left out, may narrow this gap. In our tests on 207 iodides, pooled over methods from PBE and r²SCAN to hybrids and G₀W₀, it took 0.2 eV off the gap in the median, and up to 0.5."]}, "structure": {"cell": {"a": 7.745, "b": 4.631, "c": 9.851}, "sites": [["I", "8f", 0, 0.1556, 0.1201]], "relaxed_in": "r²SCAN", "starting_structure": "a measured one from the Crystallography Open Database", "before_relaxation": {"space_group": "Cmce", "cell": {"a": 7.255, "b": 4.795, "c": 9.78}, "sites": [["I", "8f", 0, 0.15, 0.117]]}}, "values": {"volume_Å3_per_atom": 44.17, "density_g_per_cm3": 4.77, "formation_energy_eV_per_atom": 0.0, "cohesive_energy_eV_per_atom": 1.25, "band_gap_eV": 1.22, "least_direct_gap_eV": 1.31, "magnetic_order": "none"}, "measured": ["Measured at an unlisted temperature: a = 7.255 Å, b = 4.795 Å and c = 9.780 Å (Harris et al., Journal of the American Chemical Society, 1928; COD 1010091). Cells that old were often given in kX units, and so may be 0.2% too short. The relaxed volume is 3.9% larger. In the measured cell, the relaxed fractional coordinates put every atom within 0.04 Å of its measured place."], "notes_on_the_results": {"notes": ["Relaxed I: space group Cmce, 4 atoms in the primitive cell, 44.17 Å³ per atom, 4.77 g/cm³", "Neighbours: I has 1 I at 2.77 Å.", "The strongest bonds, judged by their lengths, form separate I₂ groups, and the shortest contact between those is I–I at 3.45 Å.", "Formation energy: 0.000 eV per atom, from solid I₂ (space group Cmce).", "Magnetism: no moments survive from a start with parallel spins.", "Band gap (r²SCAN): 1.22 eV, indirect, from Γ to a point near k = (1, 0.06, 0). The least direct gap is 1.31 eV, at Γ. Spin–orbit coupling, which is left out, may narrow this gap. In our tests on 207 iodides, pooled over methods from PBE and r²SCAN to hybrids and G₀W₀, it took 0.2 eV off the gap in the median, and up to 0.5. Here k is in the reciprocal axes of the conventional cell."]}, "run_times": {"this_calculation": ["VASP, r²SCAN single point (4 atoms, 32 k-points, spin-polarised, light settings): 31 s on 4 vCPUs (AMD EPYC).", "The learned potential PET-OMat, finite-difference Hessian to precondition DFT's relaxation, 2 runs (4 atoms): 9 to 10 s each on 4 vCPUs (AMD EPYC).", "VASP, r²SCAN relaxation, 2 runs (4 atoms): 1.7 min (32 k-points, 4 steps) and 4.3 min (147 k-points, 5 steps) on 4 vCPUs (AMD EPYC).", "VASP, r²SCAN single point with band energies (4 atoms, 75 k-points, bands at 153 k-points): 3.0 min on 4 vCPUs (AMD EPYC).", "Together these used 39 vCPU-minutes."]}}